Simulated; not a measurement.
{"property": "capture of carriers at a defect's level", "host": "zinc-blende GaP", "formula": "GaP", "space_group": "F-43m", "defect": "an interstitial H", "symbol": "H_i", "level": "(+1/0)", "method": "Every value is calculated by DFT, and not measured, in our plane-wave PAW DFT code. Each is under its method's name: the screened hybrid HSE06; DD-r²SCAN, which is r²SCAN with a share of 1/ε∞ = 0.107 of unscreened exact exchange; the middle-range hybrid HISS; or plain r²SCAN, whose gap is too narrow. The cell has 216 sites, on r²SCAN's lattice, with one mean-value k-point and smooth cutoffs centred on 480 eV (HSE06 and HISS) and 510 eV (DD-r²SCAN and r²SCAN). Each charge's start came from a search of many sites, shapes and spins in r²SCAN and HSE06, on an earlier build. HSE06 relaxed those starts. To find two states that a downhill path joins, one charge's structure is then given the other charge and relaxed. Each method relaxed both states at those spins, and followed each along the line through the minima, with closed shells kept unpolarised. Lower electronic states were searched for at both minima's structures, and not at the other points. The points take a looser SCF tolerance than the default, which moved a test's energy by under 0.2 meV. Where the carrier leaves its orbital on the defect, the difference of the two curves is extended as a straight line. Levels have Kumagai and Oba's correction (Phys. Rev. B 89, 195205), and count from that method's own band edges. The ions beyond the cell are added, as a second vibration that a point charge displaces, to the relaxation energies, Huang–Rhys factors, light, barriers and cross-sections. Cross-sections follow Alkauskas, Yan and Van de Walle (Phys. Rev. B 90, 075202), on each method's anharmonic curves. All take HSE06's electron–phonon coupling with the bands within 26 meV of the edge, uncorrected for the cell's charge, and a point charge's Sommerfeld factor at HSE06's harmonic mean mass. That analysis is by our own code. There is no spin–orbit coupling, dispersion term, vibrational entropy or narrowing of the gap by vibrations.", "lab_check": {"result": "This kind missed most of the marks that were set before it was compared with measurements. Only its levels passed. The figures are HSE06's, mostly for Si, Ge and GaN, and no gate oxide or silicon nitride was checked.", "levels": "Passed in HSE06 and DD-r²SCAN, and missed in the other two. 55 of 57 were found, and missed by 0.13 eV on average (10% of the gap), and by up to 0.67. DD-r²SCAN's missed by 0.13, HISS's by 0.18 and r²SCAN's by 0.28. Differences within a host missed by 0.14 eV, which is 90% of their mean size, though those over 0.2 eV had the right sign in 93% of pairs. The only three in oxides (Ga₂O₃ and ZnO) were all about 0.4 eV too shallow (34 to 71% of their depth). HSE06's gaps of GaN and AlN are 8% too narrow, and the other hybrids' 5 to 16% too wide. Oxides' gaps may be further off.", "relaxation_energies": "Missed. 20 were too large by 0.17 eV on average (53% of the measured mean), as an offset and not a factor, and the other hybrids' were larger still. In GaN about 0.07 eV of that comes from how the measured ones are defined. Changes within a host were good to 28%, and those over 0.1 eV had the right sign in 96% of pairs. Ten phonon energies were 37% too low, largely as they leave out the ions beyond the cell.", "light": "Missed. All 16 energies were too low, by 0.45 eV on average (17%; DD-r²SCAN's missed by 12% and HISS's by 11%) and by up to 1.3 in ZnO, though changes over 0.2 eV within a host all had the right sign. Ten widths in GaN were within 11% on average, but their order was unreliable.", "cross_sections": "Missed badly. 30 of 44 got a value. The 16 that release under three times their relaxation energy were off by a median factor of 10, and by up to 10⁵. The other 14 were off by a median factor of about 6,000, and by up to 10¹⁰ or more, nearly all too low, as were all 7 at attractive centres.", "barriers": "Missed. The cross-sections' own had a value for only 11, which missed by 0.02 eV on average, or as much as their size. Of the 16 classical barriers on the curves, 8 were under 0.1 eV, and the rest were 0.12 to 2.3 eV. So a high barrier or a small cross-section here doesn't show that the real capture is slow."}, "known_error": "A random sample, of 69 levels of 25 defects, was repeated in HSE06 in a cell about twice as large, at one k-point. In gaps over 2 eV the levels moved by 0.3% of the gap on average, the relaxation energies by 1.5% of their mean and the barriers by 5% of theirs. In narrower gaps those were 1.3%, 7% and 27%, the last mostly in a few cases. Cross-sections typically moved under twofold, but at worst by over 10⁵ (in Ge). By the later, fuller set of those repeats, about one in nine distances between the minima, and one in seven Huang–Rhys factors, moved by 10% or more. Searching 26 crossings in all coordinates changed their barriers by about 20% of their mean, and lowered 5 by over 0.1 eV. In a small cell, VASP's HSE06 repeated 172 sums of the two relaxation energies to 0.3% of their mean in the wider gaps, and to 0.5% in the narrower. In one more it ended in another electronic state, and was 55% higher. A barrier that rests on an extended curve is rough. Searching 61 defects again, with three times the random moves, found a lower state at 7 of their 183 stable charges (4%).", "definitions": "Q is the mass-weighted distance along the straight line from the higher charge's minimum (x = 0) to the lower's (x = 1). A charge's relaxation energy is its energy at the other's structure above its own minimum. Its phonon energy is from the cell's curvature along Q about that minimum, and its Huang–Rhys factor counts the phonons in its relaxation. A barrier on the curves is the least classical energy at which the two states meet, with the carrier at its band's edge. Tunnelling or a crossing off the line can make a real activation energy far lower, and a repulsive centre's field adds to it. Marcus's is (released − λ)²/4λ, for the mean relaxation energy λ, where the two are within twofold. A capture is inverted if it releases more than the final charge's relaxation energy. Light's energies are vertical ones, between the level and that band's edge. They're given where they lie in the gap and both charges keep the carrier on the defect, and don't show that it glows. A width is at half height, for a Gaussian. It takes one vibration along the line for all those in the cell, and so is narrower than they would give wherever soft and stiff ones both take part. A cross-section is for direct capture by many phonons alone, into one final structure, and is the coefficient over √(3kT/m), with the density-of-states mass. It leaves out capture through excited or hydrogen-like states, other vibrations, Auger capture and light, so a real one can be far larger. The carrier is taken to be in its band, though many oxides trap holes by themselves. A host's atom between the sites, with an empty site beside it, has sometimes just swung aside by about 1 Å, with its bonds whole. A small v is a vacancy.", "notes_with_values_in_HSE06_unless_they_name_another_method": ["Some of these results are doubtful; see the notes after them."], "band_gap_eV": {"HSE06": 2.26, "DD-r²SCAN": 2.35, "HISS": 2.54, "r²SCAN": 1.85}, "level_above_valence_band_eV": {"HSE06": 1.76, "DD-r²SCAN": 1.72, "HISS": 2.01, "r²SCAN": 1.39}, "distance_between_the_minima_u½Å": {"HSE06": 2.29, "DD-r²SCAN": 2.24, "HISS": 2.26, "r²SCAN": 2.14}, "longest_move_of_an_atom_Å": {"HSE06": 0.21, "DD-r²SCAN": 0.2, "HISS": 0.21, "r²SCAN": 0.19}, "part_of_each_relaxation_energy_from_ions_beyond_the_cell_eV": 0.02, "states": [{"charge": 1, "net_spin_μB": 0, "structure_in_HSE06": "One H lies between the sites, with 1 P at 1.41 Å. Of the host's other atoms, these have drawn apart: P–Ga from 2.36 to 3.32 Å.", "relaxation_energy_eV": {"HSE06": 0.37, "DD-r²SCAN": 0.38, "HISS": 0.44, "r²SCAN": 0.32}, "phonon_energy_meV": {"HSE06": 25, "DD-r²SCAN": 26, "HISS": 28, "r²SCAN": 25}, "Huang_Rhys_factor": {"HSE06": 14.0, "DD-r²SCAN": 14.0, "HISS": 15.0, "r²SCAN": 13.0}}, {"charge": 0, "net_spin_μB": 1, "structure_in_HSE06": "One H lies between the sites, with 1 P at 1.56 Å and 1 Ga at 1.72 Å. Of the host's other atoms, these have drawn apart: P–Ga from 2.36 to 3.27 Å.", "relaxation_energy_eV": {"HSE06": 0.17, "DD-r²SCAN": 0.21, "HISS": 0.2, "r²SCAN": 0.18}, "phonon_energy_meV": {"HSE06": 19, "DD-r²SCAN": 20, "HISS": 21, "r²SCAN": 19}, "Huang_Rhys_factor": {"HSE06": 8.3, "DD-r²SCAN": 9.6, "HISS": 9.1, "r²SCAN": 8.6}}], "electron_capture": {"reaction": "H_i(+1) + e⁻ → H_i(0)", "centre": "attractive", "energy_released_eV": {"HSE06": 0.5, "DD-r²SCAN": 0.64, "HISS": 0.53, "r²SCAN": 0.45}, "barrier_on_the_curves_eV": {"HSE06": "not found, as the level stops moving", "DD-r²SCAN": "not found, as the level stops moving", "HISS": "not found, as the level stops moving", "r²SCAN": "not found, as the level stops moving"}, "Marcus's_barrier_eV": {"DD-r²SCAN": 0.1, "r²SCAN": 0.04}, "emitted_light_eV": {"HSE06": 0.33, "DD-r²SCAN": 0.43, "HISS": 0.33, "r²SCAN": 0.28}, "its_width_at_0_K_eV": {"HSE06": 0.1, "DD-r²SCAN": 0.12, "HISS": 0.11, "r²SCAN": 0.11}, "absorbed_light_that_frees_the_carrier_eV": {"HSE06": 0.86, "DD-r²SCAN": 1.02, "HISS": 0.97, "r²SCAN": 0.78}, "no_cross_section": "The curves give none."}, "hole_capture": {"reaction": "H_i(0) + h⁺ → H_i(+1)", "centre": "neutral", "energy_released_eV": {"HSE06": 1.76, "DD-r²SCAN": 1.72, "HISS": 2.01, "r²SCAN": 1.39}, "Marcus's_barrier_eV": {"DD-r²SCAN": 1.74, "r²SCAN": 1.31}, "emitted_light_eV": {"HSE06": 1.39, "DD-r²SCAN": 1.34, "HISS": 1.57, "r²SCAN": 1.07}, "its_width_at_0_K_eV": {"HSE06": 0.24, "DD-r²SCAN": 0.24, "HISS": 0.28, "r²SCAN": 0.22}, "absorbed_light_that_frees_the_carrier_eV": {"HSE06": 1.93, "DD-r²SCAN": 1.92, "HISS": 2.21, "r²SCAN": 1.57}, "doubts_on_the_cross_section": "In HSE06 the capture releases over three times its relaxation energy, where one vibration gives far too little, and other routes usually take over.", "direct_multiphonon_cross_section_at_300_K_cm²": {"HSE06": "under 1e-24", "DD-r²SCAN": "under 1e-24", "HISS": "under 1e-24", "r²SCAN": "under 1e-24"}, "in_HSE06": {"coupling_eV_per_u½Å": 0.0004, "coupling_taken_at": "H_i(+1)", "Sommerfeld_factor_at_300_K": 1.0}}, "agreement_between_methods": {"the_level_lies": {"in the gap's upper half": "HSE06, DD-r²SCAN, HISS and r²SCAN"}, "the_electron's_capture_is": {"inverted": "HSE06, DD-r²SCAN, HISS and r²SCAN"}, "the_hole's_capture_is": {"inverted": "HSE06, DD-r²SCAN, HISS and r²SCAN"}, "range_of_λ_among_the_hybrids_as_percent_of_its_mean": 18}, "atoms_in_HSE06": {"orbital_that_takes_the_carrier": "By Löwdin's projections at x = 0.5 and one k-point, which can make like atoms differ, it has 33% on Ga1 (mostly p) and 25% on P1 (mostly p), and 7% on the half of the atoms that is furthest from the defect.", "bonds_and_near_distances_that_change_most_Å_from_+1_to_0": ["Ga1–H1 1.906 → 1.716", "P1–H1 1.415 → 1.559", "Ga3–P1 2.372 → 2.325", "P1–Ga2 2.372 → 2.325", "P1–Ga4 2.371 → 2.330", "P2–Ga5 2.380 → 2.341"], "columns": "atom | place at x = 0, in Å from the defect's middle | move to x = 1, in Å | moments at x = 0 and 1, in μB | Bader charges likewise", "nearest_atoms": ["H1 | 0.00 0.00 0.00 | 0.01 -0.02 0.03 | 0.00 0.06 | -0.55 -0.30", "P1 | -0.81 -0.81 0.82 | -0.10 -0.09 0.09 | 0.00 0.29 | -0.17 -0.60", "Ga1 | 1.10 1.10 -1.10 | -0.11 -0.13 0.12 | 0.00 0.22 | 0.94 0.85", "Ga2 | -2.05 -2.05 -0.78 | -0.01 0.00 0.03 | 0.00 0.02 | 0.97 0.97", "Ga3 | -2.05 0.79 2.06 | -0.01 -0.03 0.00 | 0.00 0.02 | 0.97 0.97", "Ga4 | 0.79 -2.05 2.06 | -0.03 0.00 0.00 | 0.00 0.02 | 0.97 0.97", "P2 | 2.18 -0.63 -2.17 | 0.01 0.03 -0.02 | 0.00 0.04 | -0.96 -0.97", "P3 | 2.18 2.18 0.63 | 0.01 0.01 -0.03 | 0.00 0.04 | -0.96 -0.97", "Ga5 | 3.54 0.77 -3.53 | 0.00 0.00 0.00 | 0.00 0.02 | 0.96 0.97"]}, "curves_in_HSE06": {"columns": "x | Q in u½Å | the cell's energy in eV above its own minimum, of H_i(+1) | of H_i(0). Brackets mark a point that the curve leaves out, as one charge's electrons are changing their state there or before it, and a dash one that wasn't obtained.", "points": ["-2.19 | -5.02 | 2.643 | –", "-1.69 | -3.87 | 1.436 | (1.376)", "-1.17 | -2.69 | 0.634 | (0.701)", "-0.62 | -1.41 | 0.160 | 0.323", "0.00 | 0.00 | 0.000 | 0.145", "0.25 | 0.57 | 0.023 | 0.094", "0.50 | 1.14 | 0.091 | 0.047", "0.75 | 1.72 | 0.198 | 0.013", "1.00 | 2.29 | 0.345 | 0.000", "1.84 | 4.22 | 1.115 | 0.189", "2.46 | 5.63 | 1.983 | 0.649", "3.04 | 6.96 | 3.122 | 1.457", "3.57 | 8.17 | (4.573) | 2.668"]}, "host_crystal": {"primitive_cell_Å": ["2.7260 -2.7260 0.0000", "-2.7260 0.0000 -2.7260", "2.7260 2.7260 0.0000"], "supercell_matrix": [[-3, -6, -3], [-3, 0, 3], [-3, 0, -3]], "nearest_image_Å": 16.4, "means_over_directions_in_r²SCAN": {"optical_permittivity": 9.38, "static_permittivity": 11.4, "mean_longitudinal_optical_phonon_meV": 49}, "masses_of_one_band_and_valley_in_HSE06": {"electron": {"density_of_states": 0.38, "harmonic_mean": 0.3}, "hole": {"density_of_states": 0.66, "harmonic_mean": 0.23}}}, "notes_on_the_results": {"notes_with_values_in_HSE06_unless_they_name_another_method": ["This H_i(0) lies 0.13 eV above the lowest that was found at that charge, and so is metastable. The level between the two charges' lowest states is at 1.63 eV from the valence band's edge.", "H_i(0) is never the lowest charge (a negative U), by at least 0.34 eV: +1 and -1 are equal at 1.29 eV from the valence band's edge.", "In HSE06, DD-r²SCAN, HISS and r²SCAN the level stops moving along the line before it reaches the conduction band. An excited state, which an extended curve may follow, or other motions could still take it there, so this doesn't show that electrons are captured slowly.", "In this host bonds that should be equal can come out slightly unequal. "]}, "run_times": ["HSE06 relaxation and search for lower electronic states in our DFT code, 4 runs (217 atoms): 40 to 58 s each on one H100.", "HSE06 in our DFT code: both charges' relaxations, the points of both curves, and the searches for lower electronic states (217 atoms): 387 s on one H100.", "HSE06 relaxation of the perfect supercell, and band edges in the primitive cell, in our DFT code (216 atoms): 14 s on one H100.", "HSE06 electron–phonon couplings with the band edges in our DFT code (217 atoms): 685 s on one H100.", "DD-r²SCAN in our DFT code: both charges' relaxations, the points of both curves, and the searches for lower electronic states (217 atoms): 422 s on one H100.", "DD-r²SCAN relaxation of the perfect supercell, and band edges in the primitive cell, in our DFT code (216 atoms): 16 s on one H100.", "HISS in our DFT code: both charges' relaxations, the points of both curves, and the searches for lower electronic states (217 atoms): 454 s on one H100.", "HISS relaxation of the perfect supercell, and band edges in the primitive cell, in our DFT code (216 atoms): 29 s on one H100.", "r²SCAN in our DFT code: both charges' relaxations, the points of both curves, and the searches for lower electronic states (217 atoms): 2,690 s on 32 vCPUs (AMD EPYC 9755).", "r²SCAN relaxation of the perfect supercell, and band edges in the primitive cell, in our DFT code (216 atoms): 79 s on 32 vCPUs (AMD EPYC 9755)."]}